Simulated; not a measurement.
{"formula": "Ba2La2O5", "space_group": "Pnma", "property": "Bader charges", "method": {"name": "r²SCAN, with Bader's analysis of the density", "program": "our DFT code", "known_error": "In our tests on over 100 crystals, our DFT code's and VASP's mean charges of an element differed by 0.01 e in the median, and by about 0.3 e at most, in perchlorates, where our DFT code's match a calculation with all the electrons."}, "notes": ["Sites are numbered by element in the order of the structure's list, and are given only where an element's atoms differ by 0.05 e or more.", "A Bader charge is not an oxidation state: in a salt it's usually smaller, and in an alloy it also counts how the atoms share the space.", "Our own script averages the atoms' charges, and gives any maximum of the density on a bond between two like atoms of a non-metal or metalloid to those atoms.", "The remaining notes are on the crystal's structure and ground state.", "The gap in r²SCAN is typically 20 to 30% too narrow, by our tests."], "caution": "The crystal's structure or ground state is in some doubt; see the notes after the results.", "values": {"mean_charges_e": {"Ba": 1.53, "La": 2.03, "O": -1.42}, "charges_of_unlike_sites_e": {"La1": 2.07, "La2": 2.0}, "mean_basin_volumes_Å3": {"Ba": 26.0, "La": 21.2, "O": 18.4}}, "structure": {"cell": {"a": 6.579, "b": 17.229, "c": 6.58}, "sites": [["Ba", "8d", 0.0437, 0.1115, 0.4847], ["La", "4a", 0, 0, 0], ["La", "4c", 0.0596, 0.25, 0.9545], ["O", "4c", 0.4094, 0.25, 0.8643], ["O", "8d", 0.0501, 0.6396, 0.8991], ["O", "8d", 0.2044, 0.5255, 0.2956]], "relaxed_in": "r²SCAN", "starting_structure": "a calculated one from the Alexandria database"}, "ground_state": {"method": "r²SCAN", "program": "our DFT code", "energy_above_hull_meV_per_atom": 70, "magnetic_order": "none"}, "notes_on_the_results": {"notes": ["The remaining notes are on the crystal's structure and ground state.", "Another structure of this formula, one built by analogy in space group Pbam, lies 12 meV per atom below the crystal."]}, "run_times": {"this_property": ["Our DFT code, r²SCAN single point with Bader charges (36 atoms, 60 k-points): 21 s on 16 vCPUs (AMD EPYC)."]}}